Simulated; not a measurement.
{"formula": "Rb2Sr(SeO4)2", "space_group": "R-3m", "property": "orbital make-up of the electronic states", "method": {"name": "r²SCAN, with Löwdin's projections of the states", "program": "our DFT code", "known_error": "In our tests on 61 crystals, our DFT code and VASP agreed within 0.05 eV on a centre and 1 point on a share nine times in ten, but another choice of orbitals often changes a share by 10 to 60% of itself, and typically moves a centre by 0.1 eV, or by 0.3 for an early metal's d and 0.7 for a metal's p."}, "notes": ["Our DFT code projects the states on free atoms' orbitals, made orthogonal by Löwdin's method, and our own script averages over energy, so counts and shares are approximate.", "A shell's centre is the mean energy of the middle 80% of its filled states, over all its element's atoms, and its marks are the means around their 10% and 90% points. Its count includes its share of the bonds, so a formally empty shell has one too.", "What a shell has below the lowest energy that is counted, as in the 2s bands of N, O and F, is left out, so its count can be short.", "Energies are from the valence-band top, and states are counted down to −12 eV, or −17 for Rb 4p. A shell may have gaps between its marks, so its centre is a mean and needn't be a level. Weight in a distant band can pull a mark far out, and the centre too.", "The shares of the highest filled and the lowest empty state are means over any states that are degenerate with them. Those within 0.3 eV can differ, since a flatter band nearby can outweigh that state.", "The empty d shell of Sr is projected on for the shares, and not for the counts.", "The d shell of Sr is wide enough to take in part of the neighbours' states, so its weight in the filled states can be too high.", "These states are calculated without spin–orbit coupling, which would split Rb 4p and Se 4p.", "The remaining notes are on the crystal's structure and ground state.", "The gap in r²SCAN is typically 20 to 30% too narrow, by our tests."], "caution": "Some of these results are doubtful; see the notes after them.", "values": {"filled_shells": {"Rb 4p": {"electrons_per_atom": 6.0, "centre_eV": -7.93, "lower_mark_eV": -8.4, "upper_mark_eV": -7.4}, "Se 4p": {"electrons_per_atom": 1.4, "centre_eV": -4.75, "lower_mark_eV": -5.1, "upper_mark_eV": -4.0}, "O 2p": {"electrons_per_atom": 5.0, "centre_eV": -1.71, "lower_mark_eV": -5.3, "upper_mark_eV": -0.2}}, "shares_within_0.3_eV_of_the_valence_band_top_percent": {"O 2p": 98, "the rest": 1}, "shares_within_0.3_eV_of_the_conduction_band_bottom_percent": {"O 2p": 30, "Sr 4d": 1, "the rest": 68}, "shares_of_the_highest_filled_state_percent": {"O 2p": 99, "the rest": 1}, "shares_of_the_lowest_empty_state_percent": {"O 2p": 28, "Sr 4d": 1, "the rest": 71}}, "structure": {"cell": {"a": 5.756, "c": 22.013}, "sites": [["Rb", "6c", 0, 0, 0.1985], ["Sr", "3a", 0, 0, 0], ["Se", "6c", 0, 0, 0.3974], ["O", "6c", 0, 0, 0.323], ["O", "18h", 0.1564, 0.8436, 0.5778]], "relaxed_in": "r²SCAN", "starting_structure": "a calculated one from the Materials Cloud three-dimensional crystals database, as copied in the data set Massive Atomic Diversity"}, "ground_state": {"method": "r²SCAN", "program": "our DFT code", "energy_above_hull_meV_per_atom": 0, "magnetic_order": "none"}, "notes_on_the_results": {"notes": ["The highest energy at which Rb 4p holds most of the states is −7.38 eV, and the next band begins 2.10 eV above that.", "The rest of the states lies in shells that aren't named, such as most elements' outer s, or in no orbital, as between the atoms. At the conduction-band bottom it is so large that the named shells are a poor description. Most metals' empty p shells aren't projected on, so their neighbours' counts and shares take in part of that weight."]}, "run_times": {"this_property": ["Our DFT code, r²SCAN single point with density of states, 2 runs (13 atoms, 5×5×5 k-mesh, 12×12×12 k-mesh for the density of states): 15 to 22 s each on 16 vCPUs (AMD EPYC).", "Of these, the runs added for the analysis of the shells (methods run: r²SCAN) used 4.0 vCPU-minutes.", "Of these, the runs added for the analysis of the band edges (methods run: r²SCAN) used 5.9 vCPU-minutes.", "A calculation may also rest on runs that weren't added for it."]}}